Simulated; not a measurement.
{"formula": "CoNiMnSn", "space_group": "Fm-3m", "property": "random alloy", "of": {"alloy": "(Co1-xNix)2MnSn", "x": 0.5}, "method": {"name": "r²SCAN on a special quasirandom cell of 64 atoms, at 0 K and without the entropy of mixing", "program": "The DFT code, and icet 4.0 for the arrangement", "known_error": "We have no test on such alloys, and in our tests on eight alloys of two metals, the mixing energy missed the measured or fitted one by 17 meV per atom on average, and by 48 in Cu–Au."}, "notes": ["In our tests on metals, r²SCAN made strong magnets' moments 14% too large on average, and gave moments to many that have no magnetic order, which can also shift a mixing energy.", "The distances are means over each shared site's 8 nearest atoms.", "r²SCAN puts the magnetic metals Cr, Fe and Co too low in energy beside many of their compounds, so one that has been made can seem unstable, most of all where that element is among its competing phases. In our tests, the formation energies of CoSb, Co₂P, Zr₂Co, HfCo₂, FeGe, FeSi and Cr₃Si lay about 0.1 to 0.2 eV per atom above measured ones, but those of Pt's alloys with Cr or Fe (CrPt₃, FePt, FePt₃ and Fe₃Pt) lay about as far below. r²SCAN puts grey tin, the reference for Sn, about 0.1 eV per atom too far below white tin, the metal (against the real difference in Mehl et al., arXiv:2010.07168). So a metal's formation energy can be about 0.1 eV too high for each Sn atom, as our fit to measured intermetallics also finds, with a wide scatter. That changes its energy above the hull only where elemental Sn is a competing phase."], "values": {"mixing_energy_meV_per_atom": -23.1, "interaction_parameter_eV_per_shared_site": -0.185, "formation_energy_eV_per_atom": -0.209, "net_spin_moment_μB_per_atom": 1.37, "mean_sizes_of_spin_moments_in_atomic_spheres_μB": {"Co": 1.44, "Ni": 0.47, "Mn": 3.69}, "density_g_per_cm3": 8.9, "volume_Å3_per_atom": 13.58, "volume_above_vegards_law_percent": 1.4, "mean_nearest_neighbour_distances_Å": {"Co–Mn": 2.59, "Co–Sn": 2.6, "Ni–Mn": 2.61, "Ni–Sn": 2.6}}, "structure": {"cell": {"a": 6.012}, "sites": [[{"Co": 0.5, "Ni": 0.5}, "8c", 0.25, 0.25, 0.25], ["Mn", "4a", 0, 0, 0], ["Sn", "4b", 0.5, 0.5, 0.5]], "relaxed_in": "r²SCAN", "starting_structure": "one between the relaxed Co2MnSn and Ni2MnSn, both begun in the structure of Co2MnSn, which is a measured one from the Crystallography Open Database"}, "ground_state": {"method": "r²SCAN", "program": "dft", "energy_above_hull_meV_per_atom": 7}, "notes_on_the_results": {"notes": ["Among measured and predicted phases the hull is of MnCoNiSn (F-43m), and lies 30 meV per atom below the end members in this structure, from which the mixing energy is taken.", "The mixing energy takes the end members on their usual meshes, and would be −23.4 meV per atom with them on the cell's own k-points. In our tests on small cells of metals, the k-points left errors of up to 4 meV per atom in the mixing energy.", "The cell's spins were started in the ferromagnetic order that was found for Co2MnSn, but any on Ni as they lie in Ni2MnSn. No other start was tried, so a lower state may exist, and a real alloy's spins may be disordered. The mixing energy is taken from each end member's own lowest state, which for Ni2MnSn is ferromagnetic.", "The structure is the supercell's average, in Co2MnSn's symmetry, and the atoms lie up to 0.07 Å from its sites. A learned potential took the relaxation's first steps, and DFT finished it.", "The formation energy is relative to ferromagnetic fcc Co (lower in r²SCAN than its usual form), ferromagnetic fcc Ni, antiferromagnetic δ-Mn (lower in r²SCAN than its usual form) and grey Sn.", "The crystal lies 7 meV per atom above another structure of this formula, one from the Materials Project in space group F-43m. That structure has a formation energy of −0.217 eV per atom and 13.7 Å³ per atom, and is listed with 4 atoms in its primitive cell. On its own mesh of k-points, that structure's gap is zero in r²SCAN."]}, "run_times": {"this_property": ["r²SCAN single point, 10 runs (spin-polarised): from 4 s (4 atoms, 6×6×6 k-mesh) to 51 s (8 atoms, 864 k-points) on 4 vCPUs, summing to 3.0 min.", "r²SCAN relaxation, 4 runs (spin-polarised): from 6 s (4 atoms, 9×9×9 k-mesh, 4 steps) to 2.0 min (8 atoms, 392 k-points, 9 steps) on 4 vCPUs, summing to 2.9 min.", "r²SCAN relaxation (16 atoms, 200 k-points, spin-polarised, 5 steps): 18 s on 16 vCPUs (AMD EPYC).", "r²SCAN single point, 2 runs (spin-polarised, light settings): 29 s (4 atoms, 1,024 k-points) and 2.6 min (8 atoms, 512 k-points) on 4 vCPUs (Intel Xeon).", "r²SCAN single point with band energies (4 atoms, 16×16×16 k-mesh, bands at 145 k-points, spin-polarised): 16 s on 4 vCPUs (Intel Xeon 6975P-C).", "r²SCAN single point with density of states (4 atoms, 14×14×14 k-mesh, spin-polarised): 5 s on 16 vCPUs (AMD EPYC).", "r²SCAN+SOC single point with density of states (4 atoms, 14×14×14 k-mesh): 2.7 min on 4 vCPUs (AMD EPYC 9R45).", "The learned potential PET-OMat, first guess at the structure, which DFT may not use (4 atoms): 7 s on 4 vCPUs (Intel Xeon).", "r²SCAN single point, 9 runs (spin-polarised): from 4 s (4 atoms, 9×9×9 k-mesh, light settings) to 45 s (16 atoms, 256 k-points, light settings) on 4 vCPUs, summing to 2.3 min.", "r²SCAN single point (64 atoms, 5×5×5 k-mesh, spin-polarised): 8.9 min on 16 vCPUs (AMD EPYC).", "r²SCAN relaxation, 3 runs (spin-polarised): from 9 s (4 atoms, 9×9×9 k-mesh, 5 steps) to 25 s (4 atoms, 16×16×16 k-mesh, 4 steps) on 4 vCPUs, summing to 48 s.", "r²SCAN relaxation (64 atoms, 4×4×4 k-mesh, spin-polarised, 6 steps): 14 min on 16 vCPUs (AMD EPYC).", "r²SCAN single point with band energies (4 atoms, 16×16×16 k-mesh, bands at 145 k-points, spin-polarised): 15 s on 4 vCPUs (Intel Xeon 6975P-C).", "The learned potential PET-OMat, relaxations of the shaken end members, with the choice of their supercell (64 atoms): 18 s on 4 vCPUs (Intel Xeon).", "icet and the learned potential PET-OMat, search for a special quasirandom structure, and its relaxation to start DFT from (64 atoms): 21 s on 4 vCPUs (Intel Xeon).", "Together these used 7.2 vCPU-hours.", "Of these, the runs added for a random alloy's supercell (methods run: r²SCAN, a learned potential) used 7.0 vCPU-hours.", "A calculation may also rest on runs that weren't added for it.", "Its runs, timed or not, include those on its pure end members."]}}